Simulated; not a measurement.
{"film": "amorphous InGaZnO₄ (cooled at 3 K/ps)", "defect": "an oxygen vacancy", "method": "Plane-wave PAW DFT in VASP 6.6.1, with the potentials In_d, Ga_d_GW, Zn, O and H, at 450 eV, in a periodic amorphous cell of about 72 metal atoms, made self-consistent at the one k-point (¼, ¼, ¼). Each run begins with a rough one in PBEsol, which in a charged cell gives a BRMIX warning, as it starts from neutral atoms. Every run is a single point at a structure that r²SCAN relaxed in our DFT code, in a cell that a learned potential had quenched. A defect's structure is a minimum from a search about one site. It needn't be the lowest there, nor its charge the stable one. The cell has one defect for about 100 O, and a uniform background cancels any charge. Its O are matched to the perfect film's by the least movement, which also names any vacant site, and a distance from the defect is from the nearest of that site and its H. The O K edge is the absorption of X-rays by one O's 1s electron, in the dipole approximation, as the mean of three polarisations. The cell is made self-consistent, without spin, with a whole 1s electron or half of one taken from that O and from the cell, in the meta-GGA r²SCAN or LAK. With that density held, the empty levels are found at four special k-points. A line's energy is its level, plus the cost in total energy of the whole hole in the same functional, plus one constant for each method, which puts crystalline ZnO's highest peak at 537.6 eV, the median of seven published spectra, which span 1.1 eV. Lines are Gaussians, 1 eV wide at half height, and there are no vibrations or excitations of a second electron. Everything is for 528 to 548 eV. The edge is where the cross-section first reaches 0.25 Mb, the mean energy is weighted by it, and a peak is a maximum that stands out by 3% of the highest. An initial-state shift is the depth of r²SCAN's 1s level with no hole, less the mean in the perfect cell. For that, the levels of the half of the atoms that lie furthest from the defect are aligned with the perfect cell's. The O is the hydroxyl's, or at a vacancy the one within 4 Å whose level the vacancy changes most, up or down. It's compared with the O at the same site of the perfect film. A film's spectrum would be the mean over all its O. The initial-state shifts aren't corrected for the charged defect's periodic images or background. In, Ga and Zn count as bonded to O within 2.65, 2.35 and 2.5 Å, and to H within 2.45, 2.2 and 2.25, and H to O within 1.3.", "film's_making": "The film is modelled by 8 cubic, periodic and stoichiometric cells of 168 atoms, with no surface and no hydrogen of their own. A learned potential cooled each from a melt, at 3 K/ps from 1,900 to 700 K, at no pressure. r²SCAN relaxed the cells to zero pressure, though a cube keeps a shear stress of about 1 GPa, and aged them: it put a vacancy (neutral, and +2) or a proton at each O, or a hydride beside each metal atom, relaxed, undid that and relaxed again, and kept any form that was over 0.04 eV lower with no O–O or metal–metal bond. A wider search can still find lower ones. A sputtered or ALD film isn't made so, and its structure may differ.", "known_errors": "At three sites in r²SCAN with a whole hole, a 3×3×3 mesh in place of the four k-points changed the cross-section by 1% on average, and moved the edge and peaks by at most 0.1 eV, though a faint peak can come or go. No larger cell was tried, and no second code has repeated a spectrum.", "lab_check": "Six measured peaks of crystalline β-Ga₂O₃, In₂O₃ and Mg(OH)₂ were compared with our nearest ones. On the scale that we had fixed beforehand, from the highest peaks of ZnO and MgO, r²SCAN's with a whole hole were 1.0 eV off on average, or 30% of the peaks' spacing, which misses our bar of 15%. That matched different peaks of MgO, so after seeing the spectra we set the scale here on ZnO alone. On it the miss is 0.5 eV (15%) with a whole hole in either functional, which is no fresh test. Half a hole does as well on the oxides, but gives no separate first peak in the hydroxide. The heights weren't checked, and we found no measured spectrum of a film like these or of a defect.", "series": "O K edges: oxygen vacancies in amorphous InGaZnO₄ (cooled at 3 K/ps)", "cell": {"name": "cell 8, site 93", "atoms_with_no_defect": "In24 Ga24 Zn24 O96", "side_Å": 12.8, "film's_density_g/cm³": 5.88}, "charge": "+2", "metals_about_the_vacant_site_in_the_perfect_film": "In2GaZn", "atoms_within_4_Å_of_the_defect_or_described_below,_by_their_numbers_in_this_cell,_xyz_in_Å": "the vacant site: 0.00 0.00 0.00; In 15: -1.99 -0.61 0.90; O 122: -1.59 -1.40 -0.93; O 161: 1.23 -1.96 0.20; Zn 61: -0.14 2.39 0.17; In 5: 0.24 -1.40 -1.94; Ga 41: 1.77 -1.11 1.70; O 144: 2.49 0.58 1.21; O 106: -1.50 0.90 2.39; O 123: 2.14 -0.38 -2.02; O 153: 1.54 2.70 -0.84; Zn 51: 1.68 1.45 -2.36; O 163: 0.88 2.63 1.69; O 82: -1.71 2.73 -0.65; O 107: -0.15 1.51 -2.93; O 139: 0.77 -1.41 3.14; Ga 40: 2.68 2.37 0.68; O 87: -2.06 -1.92 2.46; O 114: -3.66 0.55 0.59; Ga 45: -1.55 2.58 -2.55", "about_this_form": ["A wider search in r²SCAN has since found a lower form at this site and charge."], "O": "atom 122", "is": "the most changed O within 4 Å", "neighbours_(and_how_many_O_each_metal_has)": "Zn at 1.99 Å (4 O), In at 2.04 Å (4 O), In at 2.10 Å (5 O)", "from_the_defect_Å": 2.31, "in_the_perfect_film": "Zn at 1.88 Å (4 O), In at 2.09 Å (5 O), In at 2.09 Å (6 O)", "moved_from_there_Å": 0.33, "initial-state_shift_in_r²SCAN_eV": 0.55, "of_which_the_change_from_the_perfect_film_eV": 0.79, "absorption_in_the_perfect_film": {"cross-section_in_Mb_at_every_0.5_eV_from_528_eV": {"r²SCAN, whole hole": "0.00 0.00 0.00 0.00 0.01 0.04 0.12 0.32 0.70 0.96 0.89 0.75 0.70 0.74 0.71 0.62 0.57 0.54 0.55 0.60 0.62 0.62 0.56 0.53 0.56 0.53 0.48 0.46 0.44 0.42 0.40 0.37 0.35 0.34 0.33 0.30 0.28 0.29 0.32 0.35 0.43", "r²SCAN, half a hole": "0.00 0.00 0.00 0.00 0.02 0.07 0.17 0.36 0.61 0.92 1.00 0.84 0.78 0.82 0.83 0.78 0.68 0.64 0.68 0.72 0.74 0.72 0.67 0.70 0.71 0.64 0.59 0.57 0.55 0.52 0.47 0.44 0.43 0.39 0.36 0.33 0.32 0.32 0.34 0.40 0.52", "LAK, whole hole": "0.00 0.00 0.00 0.00 0.01 0.04 0.13 0.36 0.76 0.99 0.90 0.78 0.73 0.74 0.68 0.58 0.53 0.53 0.53 0.57 0.59 0.58 0.52 0.49 0.52 0.51 0.47 0.44 0.42 0.40 0.39 0.37 0.34 0.34 0.32 0.29 0.28 0.29 0.31 0.36 0.44"}, "peaks_in_eV_(and_Mb)": {"r²SCAN, whole hole": "532.6 (0.97), 534.6 (0.74), 538.1 (0.62), 540.0 (0.56)", "r²SCAN, half a hole": "532.8 (1.01), 534.9 (0.83), 538.1 (0.75), 539.8 (0.72)", "LAK, whole hole": "532.5 (1.00), 537.9 (0.59), 540.1 (0.52)"}, "edge_eV": {"r²SCAN, whole hole": 531.37, "r²SCAN, half a hole": 531.23, "LAK, whole hole": 531.32}, "mean_energy_eV": {"r²SCAN, whole hole": 538.26, "r²SCAN, half a hole": 538.37, "LAK, whole hole": 538.16}}, "absorption_with_the_defect": {"cross-section_in_Mb_at_every_0.5_eV_from_528_eV": {"r²SCAN, whole hole": "0.00 0.00 0.00 0.01 0.08 0.27 0.28 0.31 0.66 0.98 0.89 0.67 0.61 0.66 0.76 0.75 0.68 0.67 0.65 0.64 0.63 0.59 0.48 0.38 0.38 0.41 0.41 0.37 0.34 0.35 0.38 0.37 0.35 0.33 0.30 0.30 0.34 0.36 0.40 0.43 0.45", "r²SCAN, half a hole": "0.00 0.00 0.00 0.02 0.12 0.30 0.35 0.41 0.62 0.89 0.96 0.79 0.65 0.77 0.93 0.92 0.87 0.81 0.78 0.81 0.84 0.73 0.56 0.50 0.52 0.53 0.49 0.44 0.43 0.46 0.45 0.41 0.39 0.36 0.34 0.35 0.36 0.39 0.42 0.45 0.51", "LAK, whole hole": "0.00 0.00 0.00 0.02 0.16 0.30 0.22 0.32 0.75 1.02 0.83 0.63 0.63 0.71 0.79 0.74 0.66 0.64 0.62 0.61 0.60 0.55 0.44 0.35 0.35 0.39 0.40 0.36 0.33 0.33 0.36 0.37 0.35 0.33 0.30 0.30 0.34 0.37 0.40 0.42 0.45"}, "peaks_in_eV_(and_Mb)": {"r²SCAN, whole hole": "530.7 (0.31), 532.6 (1.00), 535.2 (0.77), 540.7 (0.42), 543.1 (0.38)", "r²SCAN, half a hole": "532.8 (0.97), 535.2 (0.95), 537.9 (0.84), 542.6 (0.46)", "LAK, whole hole": "530.5 (0.30), 532.5 (1.02), 535.1 (0.79), 540.8 (0.40), 543.3 (0.37)"}, "edge_eV": {"r²SCAN, whole hole": 530.44, "r²SCAN, half a hole": 530.35, "LAK, whole hole": 530.24}, "mean_energy_eV": {"r²SCAN, whole hole": 538.07, "r²SCAN, half a hole": 538.1, "LAK, whole hole": 537.98}}, "change_from_the_perfect_film_eV": {"edge": {"r²SCAN, whole hole": -0.94, "r²SCAN, half a hole": -0.89, "LAK, whole hole": -1.08}, "mean energy": {"r²SCAN, whole hole": -0.19, "r²SCAN, half a hole": -0.27, "LAK, whole hole": -0.18}}, "run_times": ["r²SCAN ground state, with core levels and field gradients, in VASP, 2 runs (167 to 168 atoms): 485 to 799 s each on 16 vCPUs (AMD EPYC).", "r²SCAN single point with a core hole, and its absorption at that density, in VASP, 2 runs (167 to 168 atoms): 1,456 to 1,493 s each on 16 vCPUs (AMD EPYC).", "r²SCAN single point with half a core hole, and its absorption at that density, in VASP, 2 runs (167 to 168 atoms): 2,217 to 2,487 s each on 16 vCPUs (AMD EPYC).", "LAK single point with a core hole, and its absorption at that density, in VASP, 2 runs (167 to 168 atoms): 1,891 to 2,479 s each on 16 vCPUs (Intel Xeon).", "LAK ground state, with core levels and field gradients, in VASP, 2 runs (167 to 168 atoms): 767 to 907 s each on 16 vCPUs (AMD EPYC)."]}